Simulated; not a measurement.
{"formula": "K(HF)(H2PO4)", "space_group": "P2_1/c", "property": "band gap under pressure", "method": {"name": "r²SCAN, from cells of slightly less and more volume with the shape and atoms relaxed, at 0 K", "program": "dft", "known_error": "In our tests of r²SCAN on nine mostly stiff crystals without moments, the gap's dE/d ln V was on average 1.0 eV from the measured one and its dE/dP 7 meV per GPa, though a soft crystal's error per GPa can be many times that."}, "notes": ["The remaining notes are on the crystal's structure and ground state.", "The gap in r²SCAN is typically 20 to 30% too narrow, by our tests."], "values": {"gap_slope_with_pressure_meV_per_GPa": 196, "gap_slope_with_log_volume_eV": -3.66, "least_direct_gap_slope_with_log_volume_eV": -3.85, "hydrostatic_bulk_modulus_GPa": 18.7}, "structure": {"cell": {"a": 6.418, "b": 7.573, "c": 9.455, "beta": 101.02}, "sites": [["K", "4e", 0.1519, 0.2263, 0.0474], ["H", "4e", 0.1066, 0.5218, 0.2365], ["H", "4e", 0.3721, 0.6724, 0.4647], ["H", "4e", 0.398, -0.0154, 0.3394], ["P", "4e", 0.3844, 0.7056, 0.1709], ["O", "4e", 0.2009, 0.578, 0.1294], ["O", "4e", 0.3601, 0.6326, 0.564], ["O", "4e", 0.4012, 0.1173, 0.3507], ["O", "4e", 0.4085, 0.7207, 0.8218], ["F", "4e", 0.0351, 0.0286, 0.8164]], "relaxed_in": "r²SCAN", "starting_structure": "a measured one from the Crystallography Open Database"}, "ground_state": {"method": "r²SCAN", "program": "dft", "energy_above_hull_meV_per_atom": 0, "band_gap_eV": 6.62, "magnetic_order": "none"}, "notes_on_the_results": {"notes": ["With 2% less and more volume (steps of 0.02 in ln V), and the shape and atoms relaxed, the pressure changes by +0.39 and −0.35 GPa, which is a bulk modulus of 18.7 GPa. Each 1% of volume changes a by 0.60%, b by 0.21% and c by 0.22%, and the angles too.", "The r²SCAN gap changes by +74 meV when squeezed and by −73 meV when stretched, so dE/d ln V is −3.66 eV and dE/dP is 195.8 meV per GPa.", "The least direct gap changes by +78 meV when squeezed and by −76 meV when stretched, so its dE/d ln V is −3.85 eV and its dE/dP is 206.1 meV per GPa."]}, "run_times": {"this_property": ["r²SCAN relaxation in a fixed cell, 7 runs (40 atoms, 90 k-points): from 19 s (2 steps) to 46 s (7 steps) on 16 vCPUs (AMD EPYC), summing to 3.9 min.", "r²SCAN single point with band energies, 3 runs (40 atoms, 24 k-points, bands at 30 k-points): 14 s each on 16 vCPUs (AMD EPYC), summing to 42 s.", "Together these used 73 vCPU-minutes."]}}